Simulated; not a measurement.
{"formula": "C18H6Mg3O12", "space_group": "R-3", "property": "Seebeck coefficient against doping and temperature", "of": {"carriers": "holes"}, "method": {"name": "Boltzmann equation at a constant relaxation time, on HSE06's bands with spin–orbit coupling, as our own script fitted them to its levels and r²SCAN's", "program": "The DFT code and BoltzTraP2 26.3.1", "known_error": "In our only tests with gaps over 1 eV in r²SCAN, on three oxides and TiCoSb, whose gaps reach 2.2 eV, it fell short of all 14 measured coefficients, typically by a third."}, "notes": ["BoltzTraP2 interpolated the bands from 466 k-points that symmetry leaves distinct, and misses further points near the edges by about 2 meV.", "Each mass is that of one parabolic band with as many holes and the same conductivity or Seebeck coefficient.", "The values without an axis are for grains of all orientations side by side.", "While one sign of carrier conducts, the coefficient depends on how the relaxation time changes with energy, and not on its length. The second set of values has scattering in proportion to the density of states, which in doped crystals missed measurements by more, nearly always falling short, and sometimes had the wrong sign.", "Doping only moves the Fermi level in the static crystal's bands, which is crude at 10²¹ per cm³. Phonon drag and polarons are left out, and whether the crystal can be so doped or so heated isn't calculated.", "The remaining notes are on the crystal's structure and ground state.", "The gap in r²SCAN+rVV10 is typically 20 to 30% too narrow, by our tests."], "caution": "Some of these results are doubtful; see the notes after them.", "values": {"seebeck_coefficient_microvolt_per_K": null}, "structure": {"cell": {"a": 8.488, "c": 17.841}, "sites": [["Mg", "3a", 0, 0, 0], ["Mg", "6c", 0, 0, 0.1619], ["H", "18f", 0.0038, 0.2934, 0.41], ["C", "18f", 0.0017, 0.1649, 0.4059], ["C", "18f", 0.0022, 0.1653, 0.5938], ["C", "18f", 0.0021, 0.3294, 0.9123], ["O", "18f", 0.0024, 0.2, 0.2197], ["O", "18f", 0.0034, 0.1815, 0.9233]], "relaxed_in": "r²SCAN+rVV10", "starting_structure": "a measured one from the Crystallography Open Database"}, "ground_state": {"method": "r²SCAN+rVV10", "program": "dft", "energy_above_hull_meV_per_atom": 174, "magnetic_order": "none"}, "notes_on_the_results": {"notes": ["The fit to HSE06's levels misses by more than our check allows. So the figures are only a guide, and aren't counted as this crystal's values.", "The bands are r²SCAN's, corrected by a fit to HSE06's own levels at 61 k-points. Near the edges the fit misses a point that is left out of it by about 48 meV, on average.", "The bands have a gap of 4.31 eV, against a gap of 3.54 eV in r²SCAN with spin–orbit coupling.", "Within 0.3 eV of their top, the valence bands have maxima at the zone-boundary point k = (0, 0.5, 1) (one valley), at the zone-boundary point k = (0, 0.5, 1) (one valley, 0.01 eV lower), at the zone-boundary point k = (0, 0, 1.5) (one valley, 0.01 eV lower) and at a point near k = (0.2, 0, 0.35) (2 valleys, 0.12 eV lower). Here k is in the reciprocal axes of the conventional cell. Near the valence band's top the fit misses one of HSE06's own levels by 205 meV, so a valley there may be only the fit's, and the holes' masses and coefficients may be well off. Valleys with a barrier of under 15 meV between them count as one.", "The highest power factor is sought among the dopings of 10¹⁷ to 10²¹ per cm³ that give the coefficient the carriers' own sign, and leave the Fermi level within 0.5 eV of the gap. At 300, 600 and 900 K it is still rising at one of those limits.", "The remaining notes are on the crystal's structure and ground state.", "The crystal's relaxation began in space group P-1 with 39 atoms in the primitive cell, and ended within 0.03 Å of the higher symmetry of space group R-3."]}, "run_times": {"this_property": ["r²SCAN single point, 2 runs (39 atoms): 8 s (3×3×3 k-mesh) and 20 s (5×5×5 k-mesh) on 16 vCPUs (AMD EPYC).", "r²SCAN single point with band energies, 3 runs (39 atoms, 3×3×3 k-mesh): from 12 s (bands at 45 k-points) to 18 s (bands at 126 k-points) on 16 vCPUs (AMD EPYC), summing to 46 s.", "r²SCAN+SOC single point with band energies, 10 runs (39 atoms, 3×3×3 k-mesh): from 32 s (bands at 7 k-points) to 2.5 min (bands at 57 k-points) on 16 vCPUs, summing to 11 min.", "Gaussian-process model of a hybrid's correction to the bands, 5 runs: 2 to 5 s each on 4 vCPUs (AMD EPYC), summing to 20 s.", "HSE06+SOC single point with band energies, 5 runs (39 atoms, 12 k-points, light settings): from 3.5 min to 3.9 min (both of those: bands at 12 k-points) on 32 vCPUs (Intel Xeon), summing to 18 min.", "BoltzTraP2, band interpolation and Boltzmann transport (39 atoms, 15 bands, 466 irreducible k-points): 8 s on 4 vCPUs (AMD EPYC).", "BoltzTraP2, band interpolation and search for valleys (39 atoms, 15 bands, 466 irreducible k-points): 4 s on 4 vCPUs (AMD EPYC).", "Together these used 13 vCPU-hours."]}}